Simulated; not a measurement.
{"formula": "BaSr2ZrO5", "space_group": "Immm", "property": "electronic permittivity and Born charges", "method": {"name": "HSE06 perturbation theory, with the ions held, on the structure from r²SCAN", "program": "dft", "known_error": "In our tests of HSE06 on 19 crystals without moments, the electronic permittivity was typically 2% from the measured one, and at worst 35% too low."}, "notes": ["The indices and the reflectance, at normal incidence, hold well below the gap and above the vibrations, and the polarisability is by Clausius and Mossotti's relation. A single permittivity is a mean over directions, and the single index and the reflectance follow from the mean electronic permittivity. The principal indices are listed lowest first, and the birefringence is their spread.", "Tensors have x along a and y in the plane of a and b, and a Born tensor is that of the atom at its site's listed position, with a row for each direction of the field. An element's sites are numbered in the structure's order.", "The remaining notes are on the crystal's structure and ground state.", "The gap in r²SCAN is typically 20 to 30% too narrow, by our tests."], "caution": "Some of these results are doubtful; see the notes after them.", "structure": {"cell": {"a": 4.08, "b": 6.102, "c": 11.984}, "sites": [["Ba", "2a", 0, 0, 0], ["Sr", "4j", 0.5, 0, 0.2838], ["Zr", "2c", 0.5, 0.5, 0], ["O", "2d", 0.5, 0, 0.5], ["O", "8l", 0, 0.2381, 0.3708]], "relaxed_in": "r²SCAN", "starting_structure": "a calculated one from the Alexandria database"}, "values": {"electronic_permittivity": 3.67, "refractive_index": 1.92, "principal_refractive_indices": [1.908, 1.913, 1.93], "birefringence": 0.023, "reflectance_below_the_gap": 0.099, "electronic_polarisability_Å3_per_formula_unit": 16.8, "electronic_permittivity_tensor": [[3.73, 0, 0], [0, 3.64, 0], [0, 0, 3.66]], "born_charges_e": [{"site": "Ba", "mean": 2.69, "tensor": [[2.92, 0, 0], [0, 3.14, 0], [0, 0, 2.0]]}, {"site": "Sr", "mean": 2.41, "tensor": [[2.15, 0, 0], [0, 2.23, 0], [0, 0, 2.87]]}, {"site": "Zr", "mean": 5.23, "tensor": [[5.77, 0, 0], [0, 4.83, 0], [0, 0, 5.08]]}, {"site": "O1", "mean": -2.75, "tensor": [[-4.7, 0, 0], [0, -1.7, 0], [0, 0, -1.86]]}, {"site": "O2", "mean": -2.5, "tensor": [[-2.07, 0, 0], [0, -2.68, 0.73], [0, 0.7, -2.74]]}]}, "ground_state": {"method": "r²SCAN", "program": "dft", "energy_above_hull_meV_per_atom": 58, "magnetic_order": "none"}, "notes_on_the_results": {"notes": ["Those differ slightly, which adds to the error of any difference between the runs, and can by itself fail a check.", "The field's first k-mesh was too coarse, so HSE06's response is from a finer one.", "The structure's stability wasn't tested in HSE06. In r²SCAN a vibration at Γ is imaginary, at 23i cm⁻¹."]}, "run_times": {"this_property": ["HSE06 single point (9 atoms, 16 k-points): 8 s on 16 vCPUs (Intel Xeon).", "HSE06 DFPT permittivity and Born charges with their ground state (9 atoms, 16 k-points): 2.9 min on 16 vCPUs (Intel Xeon).", "HSE06 DFPT permittivity and Born charges with their ground state (9 atoms, 72 k-points, further k-points of its own for the field's response): 82 s on 16 vCPUs (Intel Xeon).", "Together these used 70 vCPU-minutes."]}}